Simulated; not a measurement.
{"formula": "Ca2AuZn2P3", "space_group": "P6_3/mmc", "property": "band gap", "method": {"name": "HSE06, without phonons or spin–orbit coupling, but for the values that name the coupling", "program": "dft", "known_error": "In our tests on 27 semiconductors to which it gave under 1 eV, HSE06 missed the measured gap by 0.2 eV on average."}, "notes": ["The change that spin–orbit coupling makes to the gap is from HSE06 made self-consistent with it.", "In our tests on 16 gaps under 4 eV, HSE06 with the coupling was 0.2 eV narrower than measured on average, and it can be 1 eV narrower in an ionic crystal."], "caution": "Some of these results are doubtful; see the notes after them.", "structure": {"cell": {"a": 4.14, "c": 21.458}, "sites": [["Ca", "4e", 0, 0, 0.1556], ["Au", "2c", "1/3", "2/3", 0.25], ["Zn", "4f", "1/3", "2/3", 0.5422], ["P", "2d", "1/3", "2/3", 0.75], ["P", "4f", "1/3", "2/3", 0.0736]], "relaxed_in": "r²SCAN", "starting_structure": "a calculated one, made by putting other elements into a structure from the Materials Project or the Crystallography Open Database and relaxing it with the learned potential PET-OMat"}, "values": {"band_gap_eV": 0.07, "gap_type": "direct", "valence_top_at": "Γ", "conduction_bottom_at": "Γ", "least_direct_gap_eV": 0.07, "band_gap_with_spin_orbit_eV": 0.0}, "ground_state": {"method": "r²SCAN", "program": "dft", "energy_above_hull_meV_per_atom": 23, "band_gap_eV": 0.0, "band_gap_with_spin_orbit_eV": 0.0, "magnetic_order": "none"}, "notes_on_the_results": {"notes": ["With the coupling, any gap is under 0.05 eV.", "The remaining notes are on the crystal's structure and ground state.", "The ground state's bands, in r²SCAN, touch or overlap only slightly, and that functional can close a real gap."]}, "run_times": {"this_property": ["HSE06 single point with band energies, 9 runs (16 atoms): from 27 s (27 k-points, bands at 3 k-points) to 73 s (72 k-points, bands at 3 k-points) on 16 vCPUs (AMD EPYC), summing to 7.7 min.", "HSE06+SOC single point with band energies, 3 runs (16 atoms, 72 k-points): from 3.5 min (bands at 1 k-point) to 5.1 min (bands at 3 k-points) on 32 vCPUs (AMD EPYC), summing to 14 min.", "Together these used 9.2 vCPU-hours."]}}